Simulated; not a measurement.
{"formula": "BiIrO4", "space_group": "P2_1/c", "property": "surface energy and work function", "of": {"face": "(1 0 -1)", "termination": "2 O, with O at 0.25 Å beneath it as cut"}, "method": {"name": "r²SCAN on a slab", "program": "dft", "known_error": "In our r²SCAN tests on four faces of Fe and Ni, work functions were 0.25 to 1.0 eV too low, and Fe's mean surface energy matched measurement; other magnets' are untested."}, "notes": ["The slab was started in the crystal's magnetic order, and no other was tried at the face.", "The surface stress is rough: in our test on one face of a metal, it went from 0.8 to 1.9 N/m with the mesh and the thickness.", "The moments are sizes, for each element's outermost atoms, however deep those lie. Each is within a sphere whose radius is about 0.4 of its atom's shortest bond, so a change in that bond at the face changes the value by that alone.", "The cut breaks 7.6 Bi–O (2.28 to 2.45 Å) and 7.6 Ir–O (1.98 Å) bonds per nm², besides 3.8 Bi–O (2.72 Å) contacts, for the two new faces together.", "The slab is bare and stoichiometric. A learned potential (PET-OMat) chose its cut and starting positions, from which r²SCAN relaxed it. A reconstruction may have been missed, and no other thickness was tried.", "The values leave out spin–orbit coupling.", "The remaining notes are on the crystal's structure and ground state.", "Without a U, r²SCAN can turn an insulating oxide or halide with moments into a metal.", "The magnetic orders were compared without spin–orbit coupling, which is strong on Ir, and can change which is lowest.", "r²SCAN can give a metal moments that are too large, or that the real one lacks, and can choose the wrong order."], "caution": "Some of these results are doubtful; see the notes after them.", "values": {"surface_energy_J_per_m2": 0.98, "work_function_eV": 5.71, "tensile_surface_stress_averaged_over_directions_N_per_m": 1.2, "outer_atoms_move_out_from_slab_middle_A": {"O": {"least": -0.14, "greatest": 1.07}}, "moment_within_spheres_of_topmost_atoms_μB": {"Ir": 0.01}, "their_moment_within_spheres_in_the_crystal_μB": {"Ir": 0.39}}, "structure": {"cell": {"a": 7.541, "b": 5.465, "c": 7.455, "beta": 99.46}, "sites": [["Bi", "4e", 0.1668, 0.2228, 0.3864], ["Ir", "4e", 0.3383, 0.7321, 0.2013], ["O", "4e", 0.1145, 0.5384, 0.1836], ["O", "4e", 0.1897, 0.0113, 0.1268], ["O", "4e", 0.3381, 0.633, 0.9483], ["O", "4e", 0.4367, 0.092, 0.7993]], "relaxed_in": "r²SCAN", "starting_structure": "a calculated one from the Alexandria database", "slab": {"atoms": 48, "thickness_A": 11.4, "surface_cell": {"a": 5.47, "b": 9.69, "gamma": 90.0}}}, "ground_state": {"method": "r²SCAN", "program": "dft", "energy_above_hull_meV_per_atom": 28, "magnetic_order": "antiferromagnetic", "kind_of_order_is_decided_in_this_method": false}, "notes_on_the_results": {"notes": ["Relaxing moves O atoms by up to 2.0 Å, so the values are of a face that has rearranged, and may no longer end as it was cut.", "Another cut of this face gives 1.01 J/m².", "The remaining notes are on the crystal's structure and ground state.", "The magnetic order is undecided, since the lowest states are too close to rank with confidence.", "Spin–orbit coupling takes the ground state's largest spin moment from 0.40 to 0.19 μB."]}, "run_times": {"this_property": ["The learned potential PET-OMat, first guess at the structure, which DFT may not use (24 atoms): 9 s on 4 vCPUs (AMD EPYC).", "The learned potential PET-OMat, screening and relaxations of candidate slabs, 4 runs: from 2.2 min (at most 96 atoms, 1 face) to 10 min (at most 96 atoms, 14 faces) on 16 vCPUs (AMD EPYC), summing to 20 min.", "r²SCAN relaxation in a fixed cell, 4 runs (48 atoms, spin-polarised, cell with vacuum): from 1.8 min (35 k-points, 5 steps) to 4.6 min (28 k-points, 9 steps) on 16 vCPUs (AMD EPYC), summing to 15 min.", "r²SCAN single point, 7 runs (spin-polarised): from 2.5 min (48 atoms, 60 k-points, cell with vacuum) to 4.3 min (48 atoms, 80 k-points, cell with vacuum) on 16 vCPUs (AMD EPYC), summing to 23 min.", "Together these used 15 vCPU-hours.", "These runs were for 4 cuts of its faces together."]}}